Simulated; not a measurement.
{"formula": "Sr3Os2O10", "space_group": "C2/m", "property": "relaxed structure and formation energy", "method": {"name": "r²SCAN", "program": "dft", "known_error": "On oxides and halides in our tests, it missed measured formation enthalpies by 0.07 eV per atom and volumes by 1% on average. Its competing phases and elements may have used any of our builds. Put on one zero, their energies agreed within 0.13 meV per atom in nine of ten, but about one magnetic run in fifty ended in another state."}, "notes": ["A learned potential took the relaxation's first steps, and DFT finished it. No distortion of lower symmetry was looked for, except any that an order of spins or orbitals brings, so the crystal may be unstable against one.", "The values with spin–orbit coupling rest on a further run, with no atom moved. All the others leave it out.", "The hull is built from a list of measured and predicted phases of these elements, in the same method. Most of those were relaxed by a learned potential and then loosely by DFT, which in a few left the potential's cell as it was.", "In our tests the cohesive energies of 22 transition metals missed by 0.4 eV per atom on average, and a compound carries its elements' errors in proportion.", "A label such as Sr1 counts that element's sites, in the structure's order.", "The formation energy is relative to fcc Sr (ferromagnetic in r²SCAN, unlike the real metal; the moments lower that metal by about 8 meV per Sr atom), hcp Os and O₂ molecules.", "Our list of phases has no other structure of this formula, so none was compared."], "caution": "Some of these results are doubtful; see the notes after them.", "values": {"formation_energy_eV_per_atom": -2.02, "energy_above_hull_meV_per_atom": 0, "cohesive_energy_eV_per_atom": 5.36, "band_gap_eV": 0.57, "gap_is_direct": false, "least_direct_gap_eV": 0.72, "density_g_per_cm3": 6.43, "volume_Å3_per_atom": 13.84, "magnetic_order": "none", "formation_energy_with_spin_orbit_eV_per_atom": -2.019, "band_gap_with_spin_orbit_eV": 0.54, "least_direct_gap_with_spin_orbit_eV": 0.67, "dimensions_of_bonding": 3, "is_polar": false, "nearest_neighbours_Å": {"Os–O": 1.8, "Sr–O": 2.47}, "neighbours": {"Sr1": "8 O (2 at 2.47, 4 at 2.57 and 2 at 2.72 Å) [SrO₈ cube]", "Sr2": "8 O at 2.49 to 2.94 Å [4 more O at 3.22 to 3.27 Å]", "Os": "6 O at 1.80 to 2.09 Å [OsO₆ octahedron, uneven bonds, angles 83 to 97°]", "O1": "1 Os at 1.83 Å and 3 Sr (1 at 2.47 and 2 at 2.52 Å)", "O2": "1 Os at 1.91 Å and 2 Sr at 2.49 Å", "O3": "2 Os at 1.95 and 2.09 Å (84° apart) and 1 Sr at 2.72 Å", "O4": "1 Os at 1.80 Å and 3 Sr (1 at 2.57, 1 at 2.72 and 1 at 2.94 Å)"}, "shortest_distances_of_other_pairs_Å": {"Os–Os": 2.71, "Sr–Os": 3.47, "Sr–Sr": 3.84}, "lowest_mixture_of_other_formulas": [{"formula": "Sr7Os4O19", "space_group": "C2/m", "share_of_atoms": 0.5, "formation_energy_eV_per_atom": -2.215, "structure_is_from": "OQMD"}, {"formula": "SrOsO5", "space_group": "Pbcm", "share_of_atoms": 0.35, "formation_energy_eV_per_atom": -1.712, "structure_is_from": "our own calculations"}, {"formula": "Sr2OsO6", "space_group": "P-3", "share_of_atoms": 0.15, "formation_energy_eV_per_atom": -2.091, "structure_is_by_analogy": true}], "energy_above_that_mixture_meV_per_atom": 0}, "structure": {"cell": {"a": 8.076, "b": 7.977, "c": 7.11, "beta": 115.01}, "sites": [["Sr", "2a", 0, 0, 0], ["Sr", "4h", 0, 0.2592, 0.5], ["Os", "4i", 0.3545, 0, 0.812], ["O", "4i", 0.1054, 0, 0.7203], ["O", "4i", 0.3147, 0, 0.528], ["O", "4i", 0.3619, 0, 0.09], ["O", "8j", 0.1189, 0.2769, 0.1949]], "relaxed_in": "r²SCAN", "before_relaxation": {"source": "a guess, made by putting other elements into another crystal's structure, and relaxing or resizing it with learned potentials", "space_group": "C2/m", "cell": {"a": 8.054, "b": 8.032, "c": 7.102, "beta": 115.76}, "sites": [["Sr", "2a", 0, 0, 0], ["Sr", "4h", 0, 0.2608, 0.5], ["Os", "4i", 0.3512, 0, 0.8108], ["O", "4i", 0.1, 0, 0.7185], ["O", "4i", 0.3154, 0, 0.5296], ["O", "4i", 0.3636, 0, 0.0916], ["O", "8j", 0.1293, 0.2772, 0.1986]]}}, "notes_on_the_results": {"notes": ["With a gap as narrow as this crystal's, r²SCAN can put the wrong valley lowest, as it does in Ge.", "Through its 8 O, Sr1 shares edges with 4 Sr and 2 Os, and corners with 4 Sr and 6 Os. Through its 8 O, Sr2 shares edges with 6 Sr and 4 Os, and corners with 2 Sr. Through its 6 O, Os shares edges with 5 Sr and 1 Os, and corners with 3 Sr.", "The relaxed crystal is itself among the listed phases, one built by analogy with a form of La₃Os₂O₁₀.", "No lower state came from starting with parallel or opposed spins.", "The band gap is indirect, from a point near k = (0.53, 0, −0.16) to a point near k = (0, 0.87, 0). The least direct gap lies at a point near k = (0.45, 0.37, 0.13). Here k is in the reciprocal axes of the conventional cell.", "At its size, the gap in r²SCAN is typically 20 to 40% too narrow, by our tests, and can be under half the real one."]}, "run_times": {"relaxation_and_ground_state": ["The learned potential PET-MAD, first guess at the structure, which DFT may not use (15 atoms): 11 s on 4 vCPUs (Intel Xeon).", "r²SCAN single point, 4 runs (15 atoms): from 11 s (60 k-points, light settings) to 34 s (60 k-points, spin-polarised, light settings) on 4 vCPUs (Intel Xeon), summing to 76 s.", "r²SCAN single point, 2 runs (15 atoms): 5 s (256 k-points) and 9 s (192 k-points) on 16 vCPUs.", "r²SCAN relaxation (15 atoms, 100 k-points, 9 steps): 11 s on 16 vCPUs (AMD EPYC).", "r²SCAN single point with band energies, 2 runs (15 atoms, 128 k-points): 5 s (bands at 41 k-points) and 11 s (bands at 192 k-points) on 16 vCPUs.", "r²SCAN+SOC single point with band energies (15 atoms, 60 k-points, bands at 14 k-points): 16 s on 16 vCPUs (Intel Xeon).", "Together these used 21 vCPU-minutes."]}}